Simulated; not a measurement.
{"formula": "Ag2CdSiTeS3", "space_group": "Cm", "property": "surface energy and band edges", "of": {"face": "(1 1 -1)", "terminations": ["half a plane of Cd, with S at 0.85 Å, Ag at 1.07 Å and Te at 2.14 Å beneath it as cut", "half a plane of Cd, with S at 0.88 Å, Ag at 1.06 Å and S at 2.04 Å beneath it as cut"]}, "method": {"name": "r²SCAN on a slab", "program": "dft"}, "notes": ["The cut leaves half of one plane on each side, and a face that ends in a whole plane can have very different values.", "The slab's two sides differ, so its energy and stress are their means, and any pair of numbers is in the order of the terminations.", "The slab is bare and stoichiometric. A learned potential (PET-OMat) chose its cut and starting positions, from which r²SCAN relaxed it, with its middle held.", "The values leave out spin–orbit coupling.", "The remaining notes are on the crystal's structure and ground state.", "r²SCAN puts Cu's and Ag's filled d levels too high, so such a compound's gap is typically 0.6 to 1.1 eV too narrow, and can close."], "caution": "Some of these results are doubtful; see the notes after them.", "values": {"mean_surface_energy_J_per_m2": null, "ionisation_energy_eV": null, "electron_affinity_eV": null}, "structure": {"cell": {"a": 8.236, "b": 7.94, "c": 7.135, "beta": 123.92}, "sites": [["Ag", "4b", 0, 0.2085, 0], ["Cd", "2a", 0.4714, 0, 0.4702], ["Si", "2a", 0.9532, 0, 0.4617], ["Te", "2a", 0.3198, 0, 0.7367], ["S", "2a", 0.8454, 0, 0.6725], ["S", "4b", 0.3625, 0.2832, 0.2453]], "relaxed_in": "r²SCAN", "starting_structure": "a calculated one from the Open Quantum Materials Database", "slab": {"atoms": 48, "thickness_A": 15.3, "surface_cell": {"a": 7.13, "b": 11.0, "gamma": 105.1}}}, "ground_state": {"method": "r²SCAN", "program": "dft", "energy_above_hull_meV_per_atom": 72, "magnetic_order": "none"}, "notes_on_the_results": {"notes": ["More than 3.5 Å below the face, neighbouring atoms move 0.9 Å against each other as the slab relaxes, so it may no longer be a piece of this crystal. So its figures are unreliable, and none is given as a value.", "The cut breaks 5.3 Ag–S (2.55 to 2.56 Å), 4.0 Cd–S (2.57 to 2.61 Å) and 1.3 Cd–Te (2.80 Å) bonds per nm², besides 2.6 Ag–Ag (3.31 Å) contacts, for the two new faces together."], "on_the_method": {"known_error": "None applies, since it gives no value."}}, "run_times": {"this_property": ["The learned potential PET-OMat, first guess at the structure, which DFT may not use (8 atoms): 8 s on 4 vCPUs (AMD EPYC).", "The learned potential PET-OMat, screening and relaxations of candidate slabs, 4 runs (at most 128 atoms): from 52 s (1 face) to 3.1 min (13 faces) on 16 vCPUs, summing to 7.0 min.", "r²SCAN single point, 25 runs: from 14 s (48 atoms, 6 k-points, cell with vacuum) to 8.9 min (96 atoms, 30 k-points, cell with vacuum) on 16 vCPUs, summing to 39 min.", "r²SCAN single point, 3 runs: from 13 s (8 atoms, 150 k-points) to 52 s (16 atoms, 84 k-points) on 4 vCPUs (Intel Xeon 6975P-C), summing to 83 s.", "r²SCAN relaxation in a fixed cell, 7 runs (12 k-points, cell with vacuum): from 52 s (32 atoms, 7 steps) to 4.4 min (64 atoms, 13 steps) on 16 vCPUs (AMD EPYC), summing to 14 min.", "r²SCAN single point with band energies, 3 runs (cell with vacuum): from 91 s (48 atoms, 15 k-points, bands at 22 k-points) to 2.7 min (64 atoms, 12 k-points, bands at 17 k-points) on 16 vCPUs, summing to 6.5 min.", "r²SCAN single point with band energies, 2 runs (8 atoms, bands at 1 k-point): 12 s (75 k-points) and 15 s (100 k-points) on 4 vCPUs (AMD EPYC).", "HSE06 single point with band energies (8 atoms, 75 k-points, bands at 2 k-points): 24 s on 16 vCPUs (AMD EPYC).", "HSE06 single point, 3 runs (6 k-points, cell with vacuum): from 75 s (32 atoms) to 2.9 min (48 atoms) on 16 vCPUs (AMD EPYC), summing to 6.3 min.", "Together these used 19 vCPU-hours.", "These runs were for 6 cuts of its faces together."]}}